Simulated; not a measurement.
{"formula": "C10H12N2O7", "space_group": "P1", "property": "spin–orbit splittings at the band edges", "method": {"name": "r²SCAN with spin–orbit coupling", "program": "dft", "known_error": "In our tests on 11 semiconductors with no atom heavier than tellurium, r²SCAN's split-off energies were typically 5% under the measured ones (in Carrier and Wei, arXiv:cond-mat/0403409), while its gaps are usually too narrow, and its spin splittings have had only one test against measurement (Sakano et al., arXiv:1205.3005)."}, "notes": ["The bands, and so the gap, were made self-consistent with spin–orbit coupling, with no atom moved.", "Coordinates of k are in the reciprocal axes of the conventional cell.", "The remaining notes are on the crystal's structure and ground state.", "In a crystal of molecules, the gap in r²SCAN+rVV10 was typically 35 to 45% narrower than by G₀W₀ in our tests."], "values": {"r²SCAN_gap_without_the_coupling_eV": 3.17, "r²SCAN_gap_with_the_coupling_eV": 3.17, "valence_top_at": "zone-boundary point k = (0.5, 0.5, 0)", "conduction_bottom_at": "zone-boundary point k = (0, 0.5, 0.5)", "valence_spin_splitting_meV": 0, "valence_spin_splitting_coefficient_α_eV_Å": "under 0.05", "conduction_spin_splitting_meV": 0, "conduction_spin_splitting_coefficient_α_eV_Å": "under 0.05"}, "structure": {"cell": {"a": 4.44, "b": 6.395, "c": 9.657, "alpha": 81.49, "beta": 90.2, "gamma": 86.96}, "sites": [["C", "1a", 0, 0, 0], ["C", "1a", 0.0081, 0.4248, 0.5234], ["C", "1a", 0.1478, 0.5768, 0.6099], ["C", "1a", 0.228, 0.8751, 0.9285], ["C", "1a", 0.4471, 0.9083, 0.2923], ["C", "1a", 0.6059, 0.2365, 0.1368], ["C", "1a", 0.6359, 0.0189, 0.1795], ["C", "1a", 0.7736, 0.3232, 0.023], ["C", "1a", 0.84, 0.8982, 0.111], ["C", "1a", 0.9214, 0.7533, 0.637], ["H", "1a", 0.1299, 0.3478, 0.7941], ["H", "1a", 0.1359, 0.9647, 0.425], ["H", "1a", 0.1882, 0.3176, 0.4936], ["H", "1a", 0.3275, 0.5515, 0.8138], ["H", "1a", 0.3331, 0.647, 0.5491], ["H", "1a", 0.4704, 0.3754, 0.7163], ["H", "1a", 0.4531, 0.3373, 0.1881], ["H", "1a", 0.5317, 0.8893, 0.787], ["H", "1a", 0.7524, 0.491, 0.9838], ["H", "1a", 0.8017, 0.1622, 0.5841], ["H", "1a", 0.8731, 0.7293, 0.1434], ["H", "1a", 0.9077, 0.5165, 0.4282], ["O", "1a", 0.2741, 0.0409, 0.3534], ["O", "1a", 0.2834, 0.6865, 0.969], ["O", "1a", 0.3633, 0.9842, 0.8222], ["O", "1a", 0.4511, 0.7161, 0.3196], ["O", "1a", 0.7784, 0.7297, 0.7496], ["O", "1a", 0.7872, 0.3087, 0.604], ["O", "1a", 0.8892, 0.9104, 0.5413], ["N", "1a", 0.2748, 0.4552, 0.7414], ["N", "1a", 0.9631, 0.2077, 0.9548]], "relaxed_in": "r²SCAN+rVV10", "starting_structure": "a measured one from the Crystallography Open Database"}, "ground_state": {"method": "r²SCAN+rVV10", "program": "dft", "energy_above_hull_meV_per_atom": 173, "magnetic_order": "none"}, "notes_on_the_results": {"notes": ["Without the coupling, neither edge is a threefold level that lies clear of the other bands, so no split-off energy is given.", "Spins at the valence edge: the band's two branches lie within 1 meV of each other. Near the zone-boundary point k = (0.5, 0.5, 0) they have no splitting that is linear in k, or one with a coefficient under 0.05 eV Å.", "Spins at the conduction edge: the band's two branches lie within 1 meV of each other. Near the zone-boundary point k = (0, 0.5, 0.5) they have no splitting that is linear in k, or one with a coefficient under 0.05 eV Å.", "The remaining notes are on the crystal's structure and ground state.", "Its volume ends 6% smaller than in the measured structure from which it began. The calculation leaves out thermal and zero-point expansion."]}, "run_times": {"this_property": ["r²SCAN single point, 2 runs (31 atoms): 7 s (36 k-points) and 15 s (140 k-points) on 16 vCPUs (AMD EPYC).", "r²SCAN single point with band energies, 2 runs (31 atoms, 36 k-points): 8 s (bands at 144 k-points) and 12 s (bands at 68 k-points) on 16 vCPUs (AMD EPYC).", "r²SCAN+SOC single point with band energies (31 atoms, 36 k-points, with a search for the band edges over many further k-points): 31 s on 16 vCPUs (AMD EPYC).", "Together these used 19 vCPU-minutes."]}}